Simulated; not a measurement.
{"formula": "Ba6Ca2Ru3TaO18", "space_group": "P3m1", "property": "Bader charges", "method": {"name": "r²SCAN, with Bader's analysis of the density", "program": "our DFT code", "known_error": "In our tests on over 100 crystals, our DFT code's and VASP's mean charges of an element differed by 0.01 e in the median, and by about 0.3 e at most, in perchlorates, where our DFT code's match a calculation with all the electrons."}, "notes": ["Sites are numbered by element in the order of the structure's list, and are given only where an element's atoms differ by 0.05 e or more.", "A Bader charge is not an oxidation state: in a salt it's usually smaller, and in an alloy it also counts how the atoms share the space.", "Our own script averages the atoms' charges, and gives any maximum of the density on a bond between two like atoms of a non-metal or metalloid to those atoms.", "The values leave out spin–orbit coupling.", "The remaining notes are on the crystal's structure and ground state.", "The magnetic orders were compared without spin–orbit coupling, which is strong on Ru, and can change which is lowest.", "r²SCAN can choose the wrong magnetic order, or give one to a crystal that really has none."], "caution": "The crystal's structure or ground state is in some doubt; see the notes after the results.", "structure": {"cell": {"a": 5.929, "c": 14.713}, "sites": [["Ba", "1a", 0, 0, 0], ["Ba", "1a", 0, 0, 0.4952], ["Ba", "1b", "1/3", "2/3", 0.1462], ["Ba", "1b", "1/3", "2/3", 0.8367], ["Ba", "1c", "2/3", "1/3", 0.3378], ["Ba", "1c", "2/3", "1/3", 0.64], ["Ca", "1a", 0, 0, 0.2488], ["Ca", "1a", 0, 0, 0.7458], ["Ru", "1b", "1/3", "2/3", 0.4065], ["Ru", "1b", "1/3", "2/3", 0.5884], ["Ru", "1c", "2/3", "1/3", 0.0931], ["Ta", "1c", "2/3", "1/3", 0.903], ["O", "3d", 0.1775, 0.8225, 0.3398], ["O", "3d", 0.1787, 0.8213, 0.6575], ["O", "3d", 0.4843, 0.5157, 0.4982], ["O", "3d", 0.517, 0.483, 1.0018], ["O", "3d", 0.8218, 0.1782, 0.1614], ["O", "3d", 0.8272, 0.1728, 0.8403]], "relaxed_in": "r²SCAN", "starting_structure": "a calculated one from the Materials Project"}, "values": {"mean_charges_e": {"Ba": 1.62, "Ca": 1.57, "Ru": 2.05, "Ta": 2.91, "O": -1.22}, "charges_of_unlike_sites_e": {"O1": -1.16, "O2": -1.18, "O3": -1.18, "O4": -1.28, "O5": -1.18, "O6": -1.34}, "mean_basin_volumes_Å3": {"Ba": 23.5, "Ca": 10.6, "Ru": 9.6, "Ta": 8.9, "O": 13.8}}, "ground_state": {"method": "r²SCAN", "program": "our DFT code", "energy_above_hull_meV_per_atom": 10, "magnetic_order": "antiferromagnetic"}, "notes_on_the_results": {"notes": ["The remaining notes are on the crystal's structure and ground state.", "Without a U, the gap in r²SCAN of a compound with moments on an open d shell can be several times too narrow."]}, "run_times": {"this_property": ["Our DFT code, r²SCAN single point with Bader charges (60 atoms, 96 k-points, spin-polarised): 10 min on 16 vCPUs (AMD EPYC)."]}}